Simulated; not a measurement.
{"step": "SiHCl3* → SiHCl2* + Cl*", "face": "hexagonal MoSi₂(10-11)", "about": "Part of a network of reactions for the thermal atomic layer deposition of MoSi2 on itself. The slab was cut from the crystal at rev-vdW-DF2's lattice (a = 4.612, c = 6.600 Å), and is 6.8 Å thick, with its lowest 45% of atoms held and Si outermost. In rev-vdW-DF2 it had the lowest surface energy, by only 0.7%, of 24 endings of 6 low-index faces that aren't polar, each in its smallest cell, at chemical potentials midway between those of the film's equilibria with its two neighbouring solids. In rev-vdW-DF2's tests of this slab with Cl, CO and an adatom, a finer k-mesh than the energies' moved an energy of adsorption by up to 0.02 eV (1.5%), a wider cell (where the site was the same) by 0.02 eV (1.3%), and more held layers by 0.03 eV (2.0%), where the percentages are of those energies' mean size. The solid MoSi2 of a cycle's reactions is the usual form, against which this one's static energy is +0.028 eV an atom in rev-vdW-DF2. The film is taken to be this form of the crystal, though it may grow in another, or be amorphous.", "method": "Plane-wave PAW DFT in our DFT code. rev-vdW-DF2 made the structures and vibrations, from starts that learned potentials proposed, and r²SCAN+rVV10, optB88-vdW and RPBE are single points on those structures. optB88-vdW is close kin to rev-vdW-DF2, so their agreement shows little, and RPBE has no dispersion, so it binds large fragments too weakly. A star marks what is adsorbed. Each fragment is alone in its cell on a clean face, where a film that grows is crowded and rough. Energies are electronic, with no zero-point energy unless they say so. The slab is Mo18Si42, with its lowest 27 atoms held, in a cell of 1.07 nm² by 22.5 Å, with a dipole correction. Its k-mesh is 2×2 shifted for structures and 3×3 for energies, which are extrapolated from a Gaussian smearing of 0.2 eV. Each energy had a search for lower electronic states. rev-vdW-DF2's also tested for a magnet, and the other methods have spin only where it found one. Wavenumbers are with the slab held still, so by the reduced mass the stretch of a bond to one of its atoms is too low, by up to about half where that atom is much the lighter. Reactants and products are each at their lowest found, and apart, from runs that aren't among those timed here. For a metal complex that any cycle doses, a whole silane, H2, O2, O3 and N2O, that is only among the forms in which it lands from the gas. Free molecules and solids were relaxed in rev-vdW-DF2 too, in cells and meshes of their own, and each method has one cutoff for them and the slab. Atoms count as bonded within 1.22 times the sum of their covalent radii plus 0.1 Å, and hollows of different stacking aren't told apart.", "search": "The learned potential PET-MAD began 18 scans and 40 guesses with the bonds half made, and refined the lowest, which it also tried at 24 other places. Another learned potential climbed from 32 copies of the lowest tops. DFT tried 2 of the lowest paths, and a lower one may exist. Moves between sites and conformers are taken to be faster than the step. One calculator jumped between all these structures, which is the likely cause of any warning on its trajectory's energy.", "known_errors": ["Against 15 barriers of small molecules on Ru, Rh, Ir and NiAl, derived from measurements (three are those of functionals that match molecular beams, one of them RPBE), the mean absolute error was 0.41 eV (46% of the mean size) in rev-vdW-DF2, 0.50 (55%) in r²SCAN+rVV10, 0.35 (39%) in optB88-vdW and 0.16 (18%) in RPBE. On average rev-vdW-DF2 put the 7 from the gas 0.56 eV (77%) too low, the 5 splittings on the surface 0.29 eV (31%) too low and the 3 recombinations 0.28 eV (22%) too high. In rev-vdW-DF2, 29 differences between them of over 0.2 eV (0.87 on average) were 58% off, and 86% had the right sign. So rev-vdW-DF2 missed our pass mark (0.2 eV and 25%, with differences under 50% off and 85% right in sign). RPBE met it. Trends between faces are barely tested. No measured case had a halogen, a precursor or a large ligand, or was on Mo or a silicide.", "A random 162 steps were searched again on PET-MAD alone, about three times as hard and from another seed. In rev-vdW-DF2 its top was over 0.1 eV lower (about 14% of a typical barrier) in 24, and that much higher in 11. Only 10 of the lower ones were converged saddles that lead to the products, and those were at most 0.5 eV lower.", "As a test of the program alone, VASP made r²SCAN+rVV10 single points on the same structures for 1099 steps of smaller fragments without spin. Its barriers differed from our DFT code's by a mean 0.004 eV (0.6% of their mean size), and by at most 0.03."], "outcome": "The top is a saddle that was converged on DFT's forces, with a negative curvature along its mode. DFT relaxations from its two sides gave the structures before and after it. Those could stop at 0.05 eV/Å, so either may be a shelf and no true minimum. The saddle's mode hardly changes the reacting Cl–Si distance, so it's mainly another motion, such as a turn, a slide or an approach to the slab.", "top_above_the_reactants_eV": {"rev-vdW-DF2": 0.35, "r²SCAN+rVV10": 0.36, "optB88-vdW": 0.44, "RPBE": 0.68, "range": "0.33 eV, 72% of their mean size (0.09 eV without RPBE)"}, "top_above_the_free_molecule_eV": {"rev-vdW-DF2": -0.06, "r²SCAN+rVV10": -0.06, "optB88-vdW": -0.09, "RPBE": 0.9, "range": "0.99 eV, 357% of their mean size (0.03 eV without RPBE)", "signs": "differ, but only by RPBE's"}, "reaction_energy_eV": {"rev-vdW-DF2": -0.79, "r²SCAN+rVV10": -0.85, "optB88-vdW": -0.67, "RPBE": -0.23, "range": "0.62 eV, 98% of their mean size (0.18 eV without RPBE)", "signs": "agree"}, "rates": {"about": "By transition-state theory, at kT/h over the highest in free energy of the top and the two sides, with no tunnelling, diffusion or count of equivalent paths. Where two fragments meet, a constant is per site, and is to be multiplied by both coverages. The adsorbate's atoms vibrate harmonically on a rigid slab, with imaginary modes and those under 50 cm⁻¹ raised to that, which understates the entropy of what is loosely bound.", "°C": [200, 300, 400], "forward": {"rev-vdW-DF2_zero_point_change_to_the_top_eV": -0.05, "rev-vdW-DF2_prefactor_over_the_top_at_300_°C_per_s": "6.5e+11", "log10_rate_constant_per_s": {"rev-vdW-DF2": [8.5, 9.1, 9.5], "r²SCAN+rVV10": [8.4, 9.0, 9.5], "optB88-vdW": [7.7, 8.4, 8.9], "RPBE": [5.1, 6.3, 7.1], "range": [3.4, 2.8, 2.4], "range_without_RPBE": [0.8, 0.7, 0.6]}}, "backward": {"rev-vdW-DF2_zero_point_change_to_the_top_eV": -0.02, "rev-vdW-DF2_prefactor_over_the_top_at_300_°C_per_s": "4.3e+12", "log10_rate_constant_per_s": {"rev-vdW-DF2": [0.6, 2.7, 4.2], "r²SCAN+rVV10": [-0.2, 2.1, 3.7], "optB88-vdW": [1.0, 3.1, 4.5], "RPBE": [3.2, 4.8, 6.0], "range": [3.4, 2.7, 2.3], "range_without_RPBE": [1.2, 1.0, 0.8]}}, "from_the_gas": {"about": "Of an ideal gas that is trapped at every collision, and then either leaves or takes this step, on 15 sites a nm².", "collisions_per_site_and_s_at_10_Pa": [6900.0, 6300.0, 5800.0], "log10_chance_per_collision": {"rev-vdW-DF2": [-3.6, -3.6, -3.5], "r²SCAN+rVV10": [-3.6, -3.6, -3.5], "optB88-vdW": [-3.3, -3.3, -3.3], "RPBE": [-13.8, -12.0, -10.7], "range": [10.5, 8.7, 7.4], "range_without_RPBE": [0.3, 0.3, 0.2]}}}, "in_rev-vdW-DF2": {"apart": {"SiHCl3*": "no bond to the slab", "Cl*": "Cl to 1 Mo and 1 Si", "SiHCl2*": "Si to 1 Mo and 1 Si"}, "along_the_path": {"before": {"eV_against_the_top_on_the_structures_mesh": -0.31, "parting_Cl1–Si2_Å": 2.06, "bonded": "no bond to the slab"}, "top": {"eV_against_the_top_on_the_structures_mesh": 0.0, "parting_Cl1–Si2_Å": 2.06, "bonded": "H to 1 Mo"}, "after": {"eV_against_the_top_on_the_structures_mesh": -1.25, "parting_Cl1–Si2_Å": 3.62, "bonded": "Cl to 1 Si; Si to 1 Mo and 1 Si; H to 1 Mo and 1 Si"}}, "at_the_top": {"bonds_to_the_slab_Å": {"H3–Mo(s)": [1.92]}, "own_bonds_Å": {"Cl1–Si2": 2.06, "Si2–H3": 1.55, "Si2–Cl4": 2.05, "Si2–Cl5": 2.04}, "bader_charge_e": -0.13, "bader_charges_e": {"Cl1": -0.72, "Si2": 2.68, "H3": -0.63, "Cl4": -0.73, "Cl5": -0.72}, "work_function_eV": {"clean": 5.07, "with_it": 4.98}, "d_band_centre_of_the_bonded_atoms_when_clean_eV": -0.1, "largest_move_of_a_slab_atom_Å": 0.24, "wavenumbers_cm-1": "120i 28 31 38 90 105 163 174 185 384 486 546 567 791 1807", "structure_Å": "Cl1 0.00 0.00 2.73; Si2 -1.88 -0.58 2.11; H3 -2.02 0.22 0.80; Cl4 -1.96 -2.61 2.39; Cl5 -3.28 0.31 3.30; Mo(s) -2.06 -0.03 -1.11"}}, "notes": ["SiHCl3* is taken as it lands from the gas, with no full bond from its Si to the slab. A form with one may be much lower, and may be the one in which it lands on another face.", "Past the top further bonds part, to give SiCl2* + Cl* + H*, so the path doesn't end at the equation's products, and any backward rate follows only from detailed balance.", "In RPBE the reactant lies above the free molecule at this structure, so that method's rates here mean little."], "run_times": ["a search for a fragment's poses with the learned potential PET-MAD (65 atoms): 316 s on 16 vCPUs (AMD EPYC).", "a search for a step's saddles with the learned potential PET-MAD (65 atoms): 1,071 s on 16 vCPUs (AMD EPYC).", "rev-vdW-DF2 search for a saddle and its ends in our DFT code, with the learned potential PET-MAD choosing the steps, 2 runs (65 atoms): 286 to 306 s each on 16 vCPUs (AMD EPYC).", "rev-vdW-DF2 relaxation of a slab in our DFT code (60 atoms): 35 s on 16 vCPUs (Intel Xeon).", "rev-vdW-DF2 single point on a slab in our DFT code, with a search for lower electronic states, 3 runs (60 to 65 atoms): 17 to 202 s each on 16 vCPUs (AMD EPYC).", "r²SCAN+rVV10 single point on a slab in our DFT code, with a search for lower electronic states, 2 runs (60 to 65 atoms): 51 to 61 s each on 16 vCPUs (AMD EPYC).", "optB88-vdW single point on a slab in our DFT code, with a search for lower electronic states, 2 runs (60 to 65 atoms): 25 to 101 s each on 16 vCPUs (AMD EPYC, Intel Xeon).", "RPBE single point on a slab in our DFT code, with a search for lower electronic states, 2 runs (60 to 65 atoms): 15 to 34 s each on 16 vCPUs (AMD EPYC, Intel Xeon).", "searches for saddles and their ends with a learned potential, and not DFT (65 atoms): 22 s on one shared H100.", "rev-vdW-DF2 force constants of an adsorbate by finite differences in our DFT code (65 atoms): 485 s on 16 vCPUs (Intel Xeon)."]}